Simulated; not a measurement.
{"material": "amorphous SiO₂/largely crystalline HfO₂ with an oxide layer of 50% Be and 50% Ga", "family": "dipole layers between amorphous silica and largely crystalline hafnia", "design": {"dopant": "Be", "codopant": "Ga", "share": 50}, "added_cations_1e14_per_cm2": {"Be": 3.63, "Ga": 3.63}, "method": "Learned potentials made this structure. NEP89 quenched the two films, and PET-MAD relaxed them, and then, with every mass set to 25 u, melted the middle of the stack at 5000 K, held it at 3200 K for 4.5 ps, cooled it to 1400 K in 9 ps and then to 100 K, and relaxed it. r²SCAN at 500 eV (PAW, Γ point, dipole correction) then relaxed it for up to 12 steps, towards 0.12 eV/Å. Atoms tagged 0 stayed where the potentials put them, and those tagged 2 moved as one body. The undoped stacks' and crystalline oxides' values were calculated beforehand in the DFT code, with the same PAW files. A threshold shift is the vacuum step of a blank, which is the same stack with a layer of HfO₂, less this stack's.", "check_against_measurements": "This method missed its check: for six elements, differences between mean shifts were 0.32 V off, where 0.25 was allowed and predicting no change gives 0.44. That supports a large change's direction, and not its size. The other quantities are unchecked. No measured shift was compared for Be. No measured shift was compared for Ga.", "limits": "There is no silicon channel, gate metal or fixed charge, and the layer was put at the interface by hand. The potentials have no explicit long-range electrostatics. PET-MAD's energies favour large dipoles more than r²SCAN's do, so it probably exaggerates differences between layers. The slab's free faces can set its gap. The melt's height is fixed by an assumed volume for each oxide, which the added thickness mostly repeats.", "note": "This is one small glass. Its step scatters from glass to glass by 0.6 to 1.2 V, depending on the layer, so only the mean of many is a prediction. A state's shares are as the DFT code divides it among the atoms, and another division would give other shares.", "zero_of_the_shifts": "The blank only adds HfO₂ to HfO₂, which should shift nothing, yet its vacuum step lies 0.26 ± 0.05 V from that of the stack with no layer, for an unknown cause. So the zero of these shifts is unsure by about that much, and those from the blank were mostly more negative than the measured ones.", "threshold_shift_of_all_cells_V": {"mean": 0.03, "standard_error": 0.076, "cells": 126, "mean_from_the_stack_with_no_layer": 0.293}, "r2SCAN": {"vacuum_step_hafnia_less_silica_eV": -2.676, "slab_gap_eV": 3.265, "highest_filled_state_shares": {"O": 0.93, "Si": 0.02, "Hf": 0.0, "Ga": 0.0, "Be": 0.04}, "lowest_empty_state_shares": {"O": 0.4, "Si": 0.0, "Hf": 0.6, "Ga": 0.0, "Be": 0.0}, "threshold_shift_V": 1.032, "largest_force_left_eV_per_angstrom": 0.289, "dopants": {"Be": {"effective_coordination_number": 3.13, "oxygen_bond_angstrom": 1.564, "share_of_its_oxygens_on_Si": 0.27, "share_of_its_oxygens_on_Hf": 0.55}, "Ga": {"effective_coordination_number": 4.34, "oxygen_bond_angstrom": 1.903, "share_of_its_oxygens_on_Si": 0.11, "share_of_its_oxygens_on_Hf": 0.78}}, "Si_O_Si_bridges": 44, "oxygens_on_one_Si": 8, "O_O_bonds": 0}, "structure_from_the_learned_potentials": {"cell_angstrom": [10.5, 10.5, 28.0], "elements": "O O O O O O Si Si Si O O O Si O Si Si Si Si O O O O O Si O O O Si O O Si O O O Si O O O Si O O Si O O O O O Si Si O Si O O O O O Si O O Si O Si O Si Si Si O O Si O O O O Hf Hf O Hf Hf O O Hf O O O Hf O O O O O O O Hf O Hf O O O O O Hf Hf O O O Hf Hf Hf O Hf O Hf O O O Hf O Hf O O O O O Hf O O O O O Hf O O Hf O Hf O O O Hf O O Hf Hf O Ga O Ga Be O O O O O O Be Ga O O Be O Ga Be", "tags": "110011000000110100011000011101011011011011000001000010111000010101010111122221121222212121222121212221222112111121121212212111122212111111112212111111111111111111", "positions_angstrom": [[3.239, 5.864, 10.706], [3.484, 5.738, 13.373], [2.245, 6.961, 5.889], [9.739, 0.756, 5.103], [0.453, 1.296, 10.822], [6.869, 7.476, 11.25], [4.377, 3.445, 6.671], [8.325, 4.834, 6.451], [2.793, 5.748, 6.818], [3.972, 4.904, 6.039], [1.731, 2.239, 8.741], [9.006, 8.667, 5.43], [5.273, 10.422, 13.287], [8.541, 8.212, 13.613], [6.05, 4.673, 8.679], [8.12, 1.024, 12.343], [5.438, 9.182, 6.507], [8.047, 7.608, 6.228], [8.058, 1.578, 6.874], [2.69, 2.53, 11.164], [4.425, 8.078, 10.25], [2.16, 9.079, 7.64], [0.265, 2.458, 6.679], [9.608, 6.411, 8.462], [4.755, 3.789, 8.231], [6.995, 3.907, 9.733], [2.47, 7.916, 12.331], [10.368, 10.328, 10.988], [3.973, 8.956, 5.832], [9.131, 5.198, 12.335], [6.451, 1.424, 6.751], [6.223, 9.949, 10.411], [1.069, 5.798, 12.089], [10.213, 9.863, 7.31], [10.329, 5.196, 11.257], [0.401, 3.839, 10.539], [1.187, 9.284, 5.232], [5.559, 6.042, 9.302], [4.004, 1.596, 11.206], [9.506, 5.06, 7.564], [9.653, 6.067, 10.029], [2.623, 6.33, 12.16], [5.422, 9.258, 8.15], [1.712, 4.614, 7.29], [3.032, 2.526, 6.557], [6.487, 8.022, 6.101], [5.645, 2.652, 6.039], [4.083, 6.642, 9.579], [9.346, 2.083, 6.013], [3.34, 6.514, 8.13], [2.411, 8.58, 6.104], [6.914, 4.845, 7.298], [6.676, 0.596, 12.908], [8.411, 7.38, 7.837], [0.384, 9.425, 9.765], [8.768, 10.497, 11.214], [1.32, 2.532, 10.301], [0.404, 7.352, 8.233], [8.251, 6.157, 5.514], [1.647, 2.975, 7.312], [6.047, 0.08, 5.948], [5.712, 8.568, 11.131], [5.942, 1.275, 8.284], [6.658, 3.386, 11.239], [10.173, 9.781, 5.689], [5.364, 0.037, 9.169], [8.738, 3.546, 5.53], [4.008, 0.602, 9.893], [0.667, 8.96, 8.254], [5.326, 2.492, 11.142], [0.404, 9.645, 12.377], [4.049, 0.773, 12.623], [10.091, 1.79, 16.954], [2.035, 4.369, 21.365], [9.032, 4.363, 21.371], [0.283, 0.228, 21.073], [0.289, 6.953, 22.466], [7.241, 7.998, 18.745], [7.141, 9.084, 16.915], [7.286, 5.478, 21.086], [8.808, 0.183, 17.463], [7.286, 0.229, 21.08], [5.538, 5.809, 22.897], [0.268, 2.95, 20.882], [3.785, 1.7, 22.466], [9.022, 6.827, 18.959], [2.033, 0.56, 22.883], [0.389, 5.546, 17.751], [5.532, 2.997, 22.85], [2.459, 6.558, 18.681], [2.043, 8.253, 22.829], [3.802, 8.202, 20.878], [0.28, 1.701, 22.465], [9.485, 9.663, 15.795], [3.793, 6.955, 22.465], [0.854, 8.549, 14.515], [9.039, 8.25, 22.843], [0.691, 8.204, 17.03], [2.039, 5.813, 22.889], [2.027, 2.999, 22.832], [5.539, 9.614, 21.361], [0.592, 7.409, 18.817], [9.035, 0.555, 22.891], [3.788, 0.229, 21.071], [5.543, 8.251, 22.841], [7.356, 2.589, 18.792], [5.414, 10.323, 16.843], [5.538, 4.364, 21.374], [5.533, 2.212, 19.304], [3.617, 2.494, 18.856], [1.763, 2.992, 16.951], [7.458, 6.219, 12.62], [5.53, 0.554, 22.889], [9.096, 4.009, 19.139], [5.253, 8.935, 12.657], [7.282, 1.701, 22.473], [7.224, 6.604, 17.143], [9.034, 9.614, 21.364], [1.476, 0.198, 16.277], [9.042, 5.807, 22.895], [3.793, 2.95, 20.885], [2.058, 9.101, 19.192], [3.79, 5.477, 21.081], [3.943, 7.916, 18.833], [7.052, 1.127, 17.32], [3.958, 1.025, 17.495], [5.611, 9.31, 19.17], [9.026, 2.998, 22.849], [7.281, 2.948, 20.888], [2.037, 9.619, 21.358], [9.049, 1.459, 19.119], [0.285, 5.475, 21.08], [7.853, 7.72, 15.411], [1.828, 1.27, 19.009], [0.328, 2.619, 18.768], [7.071, 4.16, 17.525], [8.848, 9.366, 19.024], [3.851, 8.992, 17.169], [2.401, 4.934, 17.323], [6.719, 6.524, 14.446], [0.283, 8.2, 20.88], [7.291, 6.955, 22.472], [8.844, 5.39, 17.598], [7.292, 8.199, 20.883], [2.451, 10.359, 17.802], [1.957, 3.929, 19.287], [9.634, 9.668, 13.827], [3.374, 5.841, 14.843], [4.172, 5.742, 16.205], [9.127, 0.907, 13.605], [7.931, 2.49, 11.703], [1.887, 5.762, 15.489], [4.223, 4.2, 18.081], [5.493, 6.642, 18.839], [1.436, 8.672, 13.012], [0.59, 6.979, 15.508], [5.218, 10.35, 14.916], [6.395, 4.638, 12.197], [0.611, 9.415, 15.932], [9.365, 6.39, 15.756], [5.587, 5.366, 17.347], [1.027, 1.703, 16.392]]}, "structure_after_r2SCAN": {"cell_angstrom": [10.5, 10.5, 28.0], "elements": "O O O O O O Si Si Si O O O Si O Si Si Si Si O O O O O Si O O O Si O O Si O O O Si O O O Si O O Si O O O O O Si Si O Si O O O O O Si O O Si O Si O Si Si Si O O Si O O O O Hf Hf O Hf Hf O O Hf O O O Hf O O O O O O O Hf O Hf O O O O O Hf Hf O O O Hf Hf Hf O Hf O Hf O O O Hf O Hf O O O O O Hf O O O O O Hf O O Hf O Hf O O O Hf O O Hf Hf O Ga O Ga Be O O O O O O Be Ga O O Be O Ga Be", "tags": "110011000000110100011000011101011011011011000001000010111000010101010111122221121222212121222121212221222112111121121212212111122212111111112212111111111111111111", "positions_angstrom": [[3.245, 5.83, 10.677], [3.515, 5.723, 13.332], [2.245, 6.961, 5.889], [9.739, 0.756, 5.103], [0.484, 1.284, 10.884], [6.903, 7.464, 11.127], [4.377, 3.445, 6.671], [8.325, 4.834, 6.451], [2.793, 5.748, 6.818], [3.972, 4.904, 6.039], [1.731, 2.239, 8.741], [9.006, 8.667, 5.43], [5.246, 10.335, 13.242], [8.55, 7.973, 13.512], [6.05, 4.673, 8.679], [8.112, 0.946, 12.376], [5.438, 9.182, 6.507], [8.047, 7.608, 6.228], [8.058, 1.578, 6.874], [2.718, 2.522, 11.16], [4.42, 8.07, 10.219], [2.16, 9.079, 7.64], [0.265, 2.458, 6.679], [9.608, 6.411, 8.462], [4.755, 3.789, 8.231], [7.006, 3.872, 9.714], [2.511, 7.904, 12.263], [10.395, 10.311, 11.008], [3.973, 8.956, 5.832], [9.156, 5.124, 12.317], [6.451, 1.424, 6.751], [6.222, 9.96, 10.405], [1.078, 5.802, 12.101], [10.213, 9.863, 7.31], [10.357, 5.174, 11.244], [0.443, 3.831, 10.534], [1.187, 9.284, 5.232], [5.567, 6.036, 9.308], [4.014, 1.562, 11.176], [9.506, 5.06, 7.564], [9.663, 6.058, 10.035], [2.649, 6.315, 12.122], [5.422, 9.258, 8.15], [1.712, 4.614, 7.29], [3.032, 2.526, 6.557], [6.487, 8.022, 6.101], [5.645, 2.652, 6.039], [4.086, 6.628, 9.561], [9.346, 2.083, 6.013], [3.34, 6.514, 8.13], [2.411, 8.58, 6.104], [6.914, 4.845, 7.298], [6.673, 0.516, 12.967], [8.411, 7.38, 7.837], [0.408, 9.433, 9.771], [8.786, 10.447, 11.236], [1.342, 2.511, 10.303], [0.404, 7.352, 8.233], [8.251, 6.157, 5.514], [1.647, 2.975, 7.312], [6.047, 0.08, 5.948], [5.729, 8.544, 11.065], [5.942, 1.275, 8.284], [6.681, 3.323, 11.212], [10.173, 9.781, 5.689], [5.36, 0.037, 9.154], [8.738, 3.546, 5.53], [3.989, 0.574, 9.868], [0.667, 8.96, 8.254], [5.357, 2.421, 11.118], [0.4, 9.574, 12.395], [4.049, 0.715, 12.582], [9.93, 1.217, 16.849], [1.933, 3.628, 21.231], [8.93, 3.622, 21.237], [0.181, -0.513, 20.939], [0.186, 6.212, 22.332], [7.141, 7.411, 18.614], [7.036, 8.685, 16.841], [7.184, 4.737, 20.952], [8.614, -0.298, 17.456], [7.184, -0.512, 20.946], [5.436, 5.068, 22.763], [0.166, 2.208, 20.748], [3.682, 0.959, 22.332], [8.922, 6.253, 18.767], [1.931, -0.181, 22.749], [0.258, 4.984, 17.562], [5.43, 2.256, 22.717], [2.331, 5.961, 18.504], [1.941, 7.512, 22.695], [3.7, 7.461, 20.744], [0.177, 0.96, 22.331], [9.382, 9.26, 15.732], [3.691, 6.214, 22.332], [0.799, 8.21, 14.412], [8.937, 7.509, 22.709], [0.565, 7.676, 16.877], [1.937, 5.072, 22.755], [1.925, 2.258, 22.698], [5.436, 8.873, 21.228], [0.468, 6.834, 18.641], [8.933, -0.186, 22.757], [3.686, -0.512, 20.937], [5.441, 7.51, 22.707], [7.241, 2.261, 18.642], [5.292, 9.825, 16.744], [5.436, 3.623, 21.24], [5.43, 2.883, 19.242], [3.522, 2.158, 18.692], [1.504, 2.51, 16.781], [7.48, 6.187, 12.479], [5.428, -0.187, 22.755], [8.95, 3.484, 18.942], [5.278, 8.857, 12.604], [7.18, 0.96, 22.339], [7.166, 6.182, 16.945], [8.932, 8.873, 21.23], [1.416, -0.289, 16.228], [8.939, 5.066, 22.761], [3.69, 2.209, 20.751], [1.96, 8.502, 19.069], [3.688, 4.736, 20.947], [3.84, 7.285, 18.634], [6.813, 0.681, 17.425], [3.999, 0.497, 17.719], [5.494, 8.644, 19.075], [8.924, 2.257, 22.715], [7.178, 2.206, 20.754], [1.934, 8.878, 21.224], [8.902, 0.97, 19.023], [0.183, 4.734, 20.946], [7.83, 7.416, 15.312], [1.724, 0.779, 18.873], [0.196, 2.082, 18.605], [7.018, 3.69, 17.161], [8.75, 8.786, 18.928], [3.734, 8.53, 17.065], [2.226, 4.457, 17.032], [6.63, 6.414, 14.27], [0.18, 7.459, 20.746], [7.189, 6.214, 22.339], [8.739, 4.903, 17.316], [7.19, 7.458, 20.749], [2.374, 9.867, 17.775], [1.892, 3.386, 19.128], [9.555, 9.482, 13.766], [3.344, 5.688, 14.792], [4.059, 5.67, 16.194], [9.101, 0.753, 13.654], [7.928, 2.412, 11.734], [1.799, 5.36, 15.271], [4.018, 3.504, 17.329], [5.406, 6.016, 18.656], [1.41, 8.541, 12.964], [0.488, 6.576, 15.223], [5.093, 10.19, 14.867], [6.413, 4.583, 12.152], [0.518, 8.959, 15.868], [9.285, 5.967, 15.537], [5.449, 4.823, 17.131], [0.864, 1.178, 16.262]]}, "run_times": ["melt and quench of 2 cells with the learned potential PET-MAD, 64 runs (162 atoms): 2,162 to 5,181 s each on 4 vCPUs (AMD EPYC, Intel Xeon).", "r²SCAN relaxation, 127 runs (162 atoms): 99 to 544 s each on 16 vCPUs (AMD EPYC, Intel Xeon).", "HSE06 single point, 4 runs (162 atoms): 390 to 727 s each on 16 vCPUs (AMD EPYC, Intel Xeon)."]}